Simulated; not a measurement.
{"formula": "TaMoPt2", "space_group": "P4/mmm", "property": "orbital make-up of the electronic states", "method": {"name": "r²SCAN, with Löwdin's projections of the states", "program": "our DFT code", "known_error": "In our tests on 61 crystals, our DFT code and VASP agreed within 0.05 eV on a centre and 1 point on a share nine times in ten, but another choice of orbitals often changes a share by 10 to 60% of itself, and typically moves a centre by 0.1 eV, or by 0.3 for an early metal's d and 0.7 for a metal's p."}, "notes": ["Our DFT code projects the states on free atoms' orbitals, made orthogonal by Löwdin's method, and our own script averages over energy, so counts and shares are approximate.", "A shell's centre is the mean energy of the middle 80% of its filled states, over all its element's atoms, and its marks are the means around their 10% and 90% points. Its count includes its share of the bonds, so a formally empty shell has one too.", "Energies are from the Fermi level, and states are counted down to −12 eV, or −17 for Ta 5d and Mo 4d. A shell may have gaps between its marks, so its centre is a mean and needn't be a level. Weight in a distant band can pull a mark far out, and the centre too.", "Densities of states are of both spins, and are converged to about 5%, except beside narrow peaks and in dips. Those at the Fermi level are averaged over about 0.1 eV, so beside a steep edge they take in its tail.", "The rest of the states lies in shells that aren't named, such as most elements' outer s, or in no orbital, as between the atoms. Most metals' empty p shells aren't projected on, so their neighbours' counts and shares take in part of that weight.", "These states are calculated without spin–orbit coupling, which would split Pt 5d and Ta 5d."], "values": {"filled_shells": {"Ta 5d": {"electrons_per_atom": 3.9, "centre_eV": -3.18, "lower_mark_eV": -6.4, "upper_mark_eV": -0.8}, "Mo 4d": {"electrons_per_atom": 5.3, "centre_eV": -2.68, "lower_mark_eV": -6.1, "upper_mark_eV": -0.5}, "Pt 5d": {"electrons_per_atom": 8.8, "centre_eV": -4.48, "lower_mark_eV": -6.4, "upper_mark_eV": -2.1}}, "states_at_the_fermi_level_per_eV_per_atom": 0.88, "mean_states_per_eV_per_atom_in_ranges_from_the_fermi_level": {"−1.5 to 0 eV": 0.64, "−0.3 to 0 eV": 0.59, "0 to 0.3 eV": 0.88, "0 to 1.5 eV": 0.69}, "shares_at_the_fermi_level_percent": {"Mo 4d": 48, "Pt 5d": 30, "Ta 5d": 15, "the rest": 7}, "states_at_the_fermi_level_per_eV_per_atom_of_its_element": {"Ta 5d": 0.51, "Mo 4d": 1.69, "Pt 5d": 0.53}}, "structure": {"cell": {"a": 3.899, "c": 4.11}, "sites": [["Ta", "1a", 0, 0, 0], ["Mo", "1c", 0.5, 0.5, 0], ["Pt", "2e", 0, 0.5, 0.5]], "relaxed_in": "r²SCAN", "starting_structure": "a calculated one from the Alexandria database"}, "ground_state": {"method": "r²SCAN", "program": "our DFT code", "energy_above_hull_meV_per_atom": 72, "magnetic_order": "none"}, "notes_on_the_results": {"notes": ["Within 1.5 eV of the Fermi level the density of states, per eV and atom and averaged over about 0.1 eV, is highest (0.95) at +0.05 eV. It stays above half of that from −0.18 to +0.88 eV. Within 1.5 eV of the Fermi level it is lowest (0.29) at +1.00 eV."]}, "run_times": {"this_property": ["Our DFT code, r²SCAN single point with density of states (4 atoms, 9×9×9 k-mesh, 4,624-point k-mesh for the density of states): 14 s on 4 vCPUs (AMD EPYC)."]}}